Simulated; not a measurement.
{"formula": "SrCa2LaAu4", "space_group": "R-3m", "property": "plasma frequency and Fermi velocity", "method": {"name": "r²SCAN", "program": "The DFT code and BoltzTraP2 26.3.1", "known_error": "In our tests on 28 metals, its plasma frequencies missed the measured ones by 13% in the median and were mostly too high, most of all in the magnets Fe and FeSn, at 1.7 and 2.6 times the measured."}, "notes": ["BoltzTraP2 interpolated the bands from 2128 irreducible k-points. The sums over the Fermi surface are at 300 K, without spin–orbit coupling. The plasma frequency is Drude's, unscreened. All electrons are taken to have one mean free path λ, which isn't calculated. Correlations that make electrons heavier are left out."], "structure": {"cell": {"a": 5.237, "c": 25.698}, "sites": [["Sr", "3a", 0, 0, 0], ["Ca", "6c", 0, 0, 0.2515], ["La", "3b", 0, 0, 0.5], ["Au", "6c", 0, 0, 0.1287], ["Au", "6c", 0, 0, 0.3787]], "relaxed_in": "r²SCAN", "starting_structure": "a calculated one from the Alexandria database"}, "values": {"plasma_frequency_eV": 4.61, "rms_fermi_velocity_1e5_m_per_s": 5.85, "resistivity_times_mean_free_path_1e-16_ohm_m2": 14.4, "lowest_plasma_frequency_eV": 4.43, "highest_plasma_frequency_eV": 4.69, "resistivity_times_mean_free_path_along_best_axis_1e-16_ohm_m2": 13.8, "resistivity_times_mean_free_path_along_worst_axis_1e-16_ohm_m2": 15.7}, "ground_state": {"method": "r²SCAN", "program": "dft", "energy_above_hull_meV_per_atom": 38, "magnetic_order": "none"}, "notes_on_the_results": {"notes": ["The plasma frequency is 4.69 eV in the ab plane and 4.43 along c, with a root mean square of 4.61. On their own k-mesh, these sums have 0.60 states per eV and atom at the Fermi level.", "The resistivity times λ is 13.8 × 10⁻¹⁶ Ω m² in the ab plane and 15.7 along c, with a harmonic mean of 14.4."]}, "run_times": {"this_property": ["r²SCAN single point with band energies (8 atoms, 256 k-points, bands at 48 k-points): 20 s on 4 vCPUs (AMD EPYC).", "r²SCAN single point with band energies, 9 runs (8 atoms, 256 k-points): from 10 s (bands at 132 k-points) to 24 s (bands at 1,064 k-points) on 16 vCPUs (AMD EPYC), summing to 2.4 min.", "BoltzTraP2, band interpolation and Boltzmann transport, 5 runs (8 atoms, 5 bands): from 4 s (290 irreducible k-points) to 24 s (2,128 irreducible k-points) on 4 vCPUs, summing to 46 s.", "Together these used 43 vCPU-minutes."]}}